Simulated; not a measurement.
{"formula": "SmTl", "space_group": "P4/mmm", "property": "optical response and colour of a metal", "method": {"name": "r²SCAN", "program": "our DFT code", "known_error": "In our tests on 21 metals, its reflectance near 633 nm missed the measured one by 4 percentage points in the median, but by 19 to 28 in copper, TiN and AuAl₂, and in an earlier test by 38 in VN."}, "notes": ["The spectrum is that of independent particles, without local fields or spin–orbit coupling. The free electrons' damping isn't calculated, but taken as 0.1 eV. The transitions between bands are smeared by 0.1 eV, and their lifetimes, which would smooth peaks and dips, are left out.", "The 4f electrons of Sm are held in the core, so every transition from or to them is missing.", "The remaining notes are on the crystal's structure and ground state.", "Sm is calculated as trivalent, with its 4f electrons held in the core, so their moment and levels are left out. Its PAW file is pslibrary's, regenerated with an added f projector that was set by agreement with VASP.", "The ground state's values with spin–orbit coupling are our DFT code's without it, plus the changes that VASP finds in r²SCAN, since our DFT code can't add it with our PAW files that hold 4f electrons in the core."], "caution": "Some of these results are doubtful; see the notes after them.", "values": {"unscreened_plasma_energy_of_free_electrons_eV": null, "reflectance_percent": null, "colour_CIELAB": null}, "structure": {"cell": {"a": 3.592, "c": 4.356}, "sites": [["Sm", "1a", 0, 0, 0], ["Tl", "1d", 0.5, 0.5, 0.5]], "relaxed_in": "r²SCAN", "starting_structure": "a measured one from the Crystallography Open Database"}, "ground_state": {"method": "r²SCAN", "program": "our DFT code", "energy_above_hull_meV_per_atom": 0, "magnetic_order_without_4f_moments": "antiferromagnetic", "kind_of_order_is_decided_in_this_method": false}, "notes_on_the_results": {"notes": ["Our DFT code's run for the spectrum lost most of the crystal's weak moments, so these figures aren't those of its magnetic state. They aren't given as values.", "The free electrons' plasma energy is 4.10 eV (4.3 across c and 3.7 along c). The plasmon is given for light polarised across c, where the crystal conducts best. That polarisation's ε₁ first rises through zero at 1.50 eV, but with an ε₂ of 18 that is too damped to count as a plasmon. The lowest zero that is sharp, or has little loss, is the plasmon at 7.96 eV. By axis, the lowest plasmons are: 7.96 eV (a zero at 1.50 eV is too damped) across c and none under 8 eV (a zero at 1.86 eV is too damped) along c.", "The transitions between bands give a mean ε₂ of 49 at 0.5 eV, 33 at 1 eV, 22 at 2 eV, 12 at 3 eV and 8.3 at 5 eV. For light polarised across c, their ε₂ is already over 1 at 0.3 eV, the lowest energy that is looked at, so no onset is given. A clear window, in which it stays under 1 just above the plasmon, is looked for only where the plasmon lies under 5 eV.", "At 633 nm (1.96 eV) the mean ε is 1.4 + 22i, which carries no surface plasmon at this wavelength, so that the quality −ε₁/ε₂ counts as 0, and a flat surface reflects 54%, as a mean over polarisations. By axis it reflects 56% across c and 49% along c, a contrast of 7 points.", "It reflects 58% at 450 nm, 56% at 550 nm and 54% at 650 nm. In daylight that is a lightness L* of 80, with a* = −2 (red is positive and green negative) and b* = −2 (yellow is positive and blue negative), for a chroma of 3.", "An opaque piece absorbs 41% of sunlight (AM1.5G), and a free film 10 nm thick, with its ε averaged over directions, would pass 20% of daylight.", "A sphere of it in water, far smaller than the wavelength, has a cross-section for absorption, in μm² for each μm³, of 16 from 400 to 700 nm and 6.1 from 700 to 1350 nm, as means over photon energy. It has no strong, clear peak between 0.5 and 5 eV, but rises to 62 by 5 eV. The sphere's plasmon needs ε₁ near −3.5 and a small ε₂.", "From 800 to 2500 nm the transitions between bands give a mean ε₂ of 33. Within that range their ε₂ is 49 at 0.5 eV, 48 at 0.75 eV, 33 at 1 eV, 22 at 1.25 eV and 19 at 1.5 eV.", "From 3.51 eV to 4.90 eV, ε₁ is negative for one polarisation and positive for another, and that is the widest of several such stretches. But to count as hyperbolic it has to be larger in size than ε₂ in both, and no such range is 0.05 eV wide. Within that stretch it comes nearest at 3.88 eV, where ε is −2.8 + 11i across c and 1.1 + 7.9i along c.", "The remaining notes are on the crystal's structure and ground state.", "The magnetic order is undecided, since the lowest states are too close to rank with confidence. DFT often gives a metal weak moments, outside its 4f shells, that the real one lacks, so this one's may not be real."]}, "run_times": {"this_property": ["Our DFT code, r²SCAN single point with independent-particle optics (4 atoms, 1,936 k-points, 42 empty bands, spin-polarised): 25 min on 4 vCPUs (AMD EPYC)."]}}